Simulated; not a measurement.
{"material": "amorphous SiO₂/largely crystalline HfO₂ with an oxide layer of 50% Ac and 50% Ce, at 3.6×10¹⁴ cations/cm²", "family": "thinner and thicker dipole layers between amorphous silica and largely crystalline hafnia", "design": {"dopant": "Ce", "codopant": "Ac", "share": 50, "cations": 4}, "added_cations_1e14_per_cm2": {"Ac": 1.81, "Ce": 1.81}, "method": "Learned potentials made this structure. NEP89 quenched the two films, and PET-MAD relaxed them, and then, with every mass set to 25 u, melted the middle of the stack at 5000 K, held it at 3200 K for 4.5 ps, cooled it to 1400 K in 9 ps and then to 100 K, and relaxed it. r²SCAN at 500 eV (PAW, Γ point, dipole correction) then relaxed it for up to 12 steps, towards 0.12 eV/Å. Atoms tagged 0 stayed where the potentials put them, and those tagged 2 moved as one body. The undoped stacks' and crystalline oxides' values were calculated beforehand in the DFT code, with the same PAW files. A threshold shift is the vacuum step of a blank, which is the same stack with a layer of HfO₂, less this stack's. The blank's layer has as many cations as this one. What HSE06 adds to the blank is taken from a blank with eight. No cell was tested for whether bonds still join the silica to the hafnia.", "check_against_measurements": "At this dose the method failed its check. With La, Al and Y, mean shifts from the blank were 0.165 V off, where predicting no shift gives 0.166, though the three came out in the measured order. From the stack with no layer, which wasn't the check's zero, they were 0.05 V off. The measured values were interpolated or scaled from other doses, and the other elements and quantities are unchecked at this one. No measured shift was compared for Ac. No measured shift was compared for Ce.", "limits": "There is no silicon channel, gate metal or fixed charge, and the layer was put at the interface by hand. The potentials have no explicit long-range electrostatics. PET-MAD's energies favour large dipoles more than r²SCAN's do, so it probably exaggerates differences between layers. The slab's free faces can set its gap. The melt's height is fixed by an assumed volume for each oxide, which the added thickness mostly repeats.", "note": "This is one small glass. Its step scatters from glass to glass by 0.6 to 1.2 V, depending on the layer, so only the mean of many is a prediction. A state's shares are as the DFT code divides it among the atoms, and another division would give other shares.", "zero_of_the_shifts": "The blank only adds HfO₂ to HfO₂, which should shift nothing, yet its vacuum step lies 0.21 ± 0.05 V from that of the stack with no layer, for an unknown cause. So the zero of these shifts is unsure by about that much, and those from the blank were mostly more negative than the measured ones.", "threshold_shift_of_all_cells_V": {"mean": -0.385, "standard_error": 0.079, "cells": 124, "mean_from_the_stack_with_no_layer": -0.179}, "r2SCAN": {"vacuum_step_hafnia_less_silica_eV": -3.303, "slab_gap_eV": 0.349, "highest_filled_state_shares": {"O": 0.94, "Si": 0.04, "Hf": 0.0, "Ce": 0.0, "Ac": 0.01}, "lowest_empty_state_shares": {"O": 0.04, "Si": 0.0, "Hf": 0.0, "Ce": 0.96, "Ac": 0.0}, "threshold_shift_V": 2.611, "largest_force_left_eV_per_angstrom": 0.063, "dopants": {"Ac": {"effective_coordination_number": 3.55, "oxygen_bond_angstrom": 2.37, "share_of_its_oxygens_on_Si": 0.57, "share_of_its_oxygens_on_Hf": 0.43}, "Ce": {"effective_coordination_number": 4.84, "oxygen_bond_angstrom": 2.175, "share_of_its_oxygens_on_Si": 0.45, "share_of_its_oxygens_on_Hf": 0.73}}, "Si_O_Si_bridges": 40, "oxygens_on_one_Si": 16, "O_O_bonds": 0}, "structure_from_the_learned_potentials": {"cell_angstrom": [10.5, 10.5, 28.0], "elements": "O Si O O Si O O O O O O O Si Si O O Si Si O O Si O O O O O O Si Si O Si Si O Si Si Si O Si O O O Si Si O O O O O Si Si O O Si Si O O O O O O Si O O O O Si O O O O Si O O O O Hf O O Hf O O O O O O O Hf O O O O O O Hf O O O O Hf O O O Hf Hf O O Hf Hf O O O O O O O O Hf O Hf O Hf Hf O Hf O Hf O Hf O Hf Hf O Hf O O Hf O Hf Hf O O Hf O Hf O Ce O O Ac O Ac Ce O O O", "tags": "11101010001001110000010010011111101100010101111100010010000101001011001012222211221111222121212211221211112221111112122212222121211121212221121111111111111", "positions_angstrom": [[2.45, 5.449, 10.225], [4.312, 10.107, 11.804], [10.393, 1.716, 10.648], [10.174, 3.996, 5.198], [4.713, 2.313, 11.137], [6.128, 1.006, 5.676], [5.733, 1.498, 10.195], [4.032, 7.667, 8.299], [0.287, 7.834, 7.514], [8.171, 8.088, 7.864], [5.385, 2.962, 12.46], [9.475, 1.37, 5.589], [5.433, 10.312, 6.57], [2.994, 4.179, 9.471], [9.685, 8.527, 9.871], [0.005, 8.244, 12.362], [9.619, 8.668, 8.264], [2.504, 10.096, 6.832], [2.319, 4.42, 5.577], [2.261, 8.677, 6.03], [0.765, 8.012, 5.97], [6.798, 6.802, 9.941], [1.303, 0.606, 6.459], [10.314, 9.224, 5.359], [7.914, 8.02, 11.895], [5.412, 8.695, 6.253], [7.575, 3.194, 5.5], [0.786, 3.645, 13.765], [6.377, 0.347, 14.074], [4.26, 3.57, 10.279], [7.039, 6.724, 11.547], [8.864, 1.239, 10.852], [10.126, 4.218, 9.842], [4.936, 7.294, 6.995], [5.058, 6.295, 14.006], [0.603, 3.155, 10.586], [6.409, 2.52, 7.802], [6.594, 1.3, 8.864], [6.242, 6.45, 7.442], [1.89, 2.968, 9.644], [8.523, 5.543, 8.422], [9.311, 8.76, 11.461], [10.264, 0.127, 6.243], [8.102, 1.138, 9.426], [9.969, 2.733, 14.199], [3.342, 9.214, 12.746], [5.649, 6.622, 12.51], [3.456, 5.868, 14.11], [9.132, 2.937, 5.907], [0.816, 5.0, 5.83], [6.099, 10.469, 8.053], [2.236, 8.145, 10.289], [6.217, 2.586, 6.177], [9.75, 4.507, 8.296], [3.675, 1.136, 11.648], [9.269, 3.171, 7.511], [0.504, 5.069, 7.428], [4.152, 6.164, 6.119], [0.719, 6.55, 5.266], [4.49, 9.407, 10.349], [3.755, 4.588, 6.349], [5.185, 0.189, 15.206], [2.544, 9.824, 8.424], [3.454, 4.271, 7.913], [7.819, 5.362, 11.962], [7.463, 6.754, 8.435], [5.604, 4.848, 14.642], [8.134, 2.309, 11.829], [3.888, 0.28, 6.429], [4.923, 3.544, 5.851], [3.335, 8.729, 9.345], [9.679, 10.195, 7.706], [1.438, 8.028, 14.926], [2.75, 2.382, 20.782], [0.024, 2.374, 20.976], [4.154, 7.623, 21.272], [2.782, 0.625, 22.733], [8.034, 0.626, 22.733], [8.927, 1.138, 15.059], [8.958, 10.337, 11.625], [0.018, 5.87, 20.981], [8.028, 4.125, 22.748], [3.574, 9.338, 16.848], [4.082, 4.089, 19.171], [0.592, 5.195, 14.291], [2.04, 4.766, 16.622], [9.401, 4.121, 21.272], [2.778, 4.122, 22.742], [0.343, 0.619, 22.792], [9.154, 2.344, 16.976], [2.742, 5.868, 20.785], [9.406, 3.983, 19.098], [7.991, 5.868, 20.786], [7.858, 2.523, 18.664], [8.001, 2.384, 20.786], [0.025, 9.369, 20.973], [4.3, 5.819, 16.982], [0.226, 0.387, 15.539], [1.492, 2.373, 22.364], [8.031, 7.621, 22.737], [6.926, 4.198, 18.248], [5.59, 7.628, 22.802], [10.346, 0.489, 17.556], [7.783, 9.333, 18.504], [9.029, 0.642, 19.168], [8.616, 10.109, 16.888], [4.154, 4.125, 21.272], [6.743, 2.376, 22.369], [5.271, 9.373, 20.98], [7.034, 7.448, 17.422], [5.805, 9.416, 18.019], [8.995, 7.789, 19.121], [1.222, 2.014, 17.652], [3.944, 2.477, 16.828], [7.822, 10.151, 14.314], [0.34, 7.622, 22.797], [3.693, 4.21, 15.458], [5.594, 0.625, 22.794], [9.406, 7.619, 21.269], [5.587, 4.125, 22.801], [2.941, 5.729, 18.555], [4.16, 0.626, 21.268], [2.779, 7.621, 22.739], [6.738, 5.874, 22.372], [5.275, 2.377, 20.979], [2.892, 2.56, 18.682], [5.267, 5.876, 20.986], [2.665, 9.045, 18.629], [2.748, 9.372, 20.784], [0.203, 3.826, 17.55], [5.119, 7.694, 16.943], [6.99, 1.89, 14.504], [1.491, 9.369, 22.364], [1.544, 4.19, 18.978], [8.001, 9.372, 20.785], [4.929, 0.589, 17.165], [0.337, 4.12, 22.798], [9.411, 0.621, 21.267], [6.741, 9.373, 22.366], [9.924, 5.608, 16.893], [4.013, 7.511, 19.082], [1.487, 5.869, 22.368], [3.632, 0.602, 18.923], [1.008, 6.43, 15.872], [5.304, 7.561, 14.995], [8.124, 5.899, 18.395], [2.249, 3.18, 14.42], [0.879, 9.646, 18.415], [2.382, 10.068, 14.642], [1.807, 7.222, 17.734], [1.864, 6.838, 12.027], [7.229, 3.692, 13.083], [5.711, 10.414, 12.661], [0.884, 3.697, 12.128], [6.492, 1.32, 18.04]]}, "structure_after_r2SCAN": {"cell_angstrom": [10.5, 10.5, 28.0], "elements": "O Si O O Si O O O O O O O Si Si O O Si Si O O Si O O O O O O Si Si O Si Si O Si Si Si O Si O O O Si Si O O O O O Si Si O O Si Si O O O O O O Si O O O O Si O O O O Si O O O O Hf O O Hf O O O O O O O Hf O O O O O O Hf O O O O Hf O O O Hf Hf O O Hf Hf O O O O O O O O Hf O Hf O Hf Hf O Hf O Hf O Hf O Hf Hf O Hf O O Hf O Hf Hf O O Hf O Hf O Ce O O Ac O Ac Ce O O O", "tags": "11101010001001110000010010011111101100010101111100010010000101001011001012222211221111222121212211221211112221111112122212222121211121212221121111111111111", "positions_angstrom": [[2.308, 5.369, 10.111], [4.478, 10.001, 11.667], [10.439, 1.579, 10.504], [10.174, 3.996, 5.198], [4.672, 2.268, 11.182], [6.128, 1.006, 5.676], [5.733, 1.576, 10.188], [4.032, 7.667, 8.299], [0.287, 7.834, 7.514], [8.171, 8.088, 7.864], [5.34, 2.876, 12.534], [9.475, 1.37, 5.589], [5.433, 10.312, 6.57], [2.947, 4.112, 9.423], [9.705, 8.556, 9.879], [0.14, 8.365, 12.382], [9.619, 8.668, 8.264], [2.504, 10.096, 6.832], [2.319, 4.42, 5.577], [2.261, 8.677, 6.03], [0.765, 8.012, 5.97], [6.834, 6.82, 9.939], [1.303, 0.606, 6.459], [10.314, 9.224, 5.359], [8.057, 7.935, 11.925], [5.412, 8.695, 6.253], [7.575, 3.194, 5.5], [0.921, 3.453, 13.57], [6.495, 0.212, 13.863], [4.119, 3.539, 10.404], [7.165, 6.673, 11.506], [8.91, 1.17, 10.781], [10.117, 4.132, 9.826], [4.936, 7.294, 6.995], [5.158, 6.157, 13.852], [0.633, 3.024, 10.429], [6.409, 2.52, 7.802], [6.594, 1.3, 8.864], [6.242, 6.45, 7.442], [1.885, 2.857, 9.451], [8.523, 5.543, 8.422], [9.404, 8.768, 11.479], [10.264, 0.127, 6.243], [8.087, 1.045, 9.409], [10.127, 2.544, 14.035], [3.659, 8.991, 12.623], [5.748, 6.504, 12.382], [3.585, 5.65, 13.943], [9.132, 2.937, 5.907], [0.816, 5.0, 5.83], [6.099, 10.469, 8.053], [2.3, 8.162, 10.322], [6.217, 2.586, 6.177], [9.75, 4.507, 8.296], [3.725, 0.996, 11.682], [9.269, 3.171, 7.511], [0.504, 5.069, 7.428], [4.152, 6.164, 6.119], [0.719, 6.55, 5.266], [4.586, 9.424, 10.18], [3.755, 4.588, 6.349], [5.258, 0.063, 14.937], [2.544, 9.824, 8.424], [3.454, 4.271, 7.913], [7.95, 5.303, 11.892], [7.463, 6.754, 8.435], [5.786, 4.751, 14.5], [8.222, 2.3, 11.717], [3.888, 0.28, 6.429], [4.923, 3.544, 5.851], [3.345, 8.73, 9.313], [9.679, 10.195, 7.706], [1.671, 7.808, 14.738], [2.923, 2.119, 20.496], [0.197, 2.11, 20.691], [4.327, 7.36, 20.987], [2.955, 0.362, 22.448], [8.206, 0.362, 22.448], [9.065, 0.902, 14.77], [8.988, 10.338, 11.685], [0.191, 5.607, 20.696], [8.201, 3.861, 22.462], [3.741, 9.118, 16.616], [4.249, 3.834, 18.902], [0.729, 5.002, 14.087], [2.222, 4.552, 16.369], [9.574, 3.857, 20.987], [2.951, 3.859, 22.457], [0.516, 0.356, 22.506], [9.314, 2.083, 16.708], [2.914, 5.605, 20.499], [9.591, 3.719, 18.819], [8.164, 5.605, 20.501], [8.039, 2.266, 18.367], [8.173, 2.121, 20.501], [0.197, 9.105, 20.688], [4.461, 5.59, 16.745], [0.343, 0.146, 15.282], [1.664, 2.11, 22.079], [8.203, 7.358, 22.452], [7.139, 3.962, 17.941], [5.762, 7.365, 22.516], [10.5, 0.238, 17.269], [7.952, 9.067, 18.227], [9.194, 0.391, 18.898], [8.784, 9.819, 16.636], [4.327, 3.861, 20.986], [6.915, 2.113, 22.084], [5.443, 9.11, 20.695], [7.182, 7.204, 17.236], [5.986, 9.207, 17.77], [9.201, 7.523, 18.85], [1.385, 1.757, 17.384], [4.096, 2.245, 16.581], [7.868, 9.924, 14.181], [0.512, 7.358, 22.511], [3.861, 3.971, 15.195], [5.767, 0.361, 22.509], [9.579, 7.356, 20.984], [5.76, 3.861, 22.515], [3.105, 5.468, 18.28], [4.332, 0.363, 20.983], [2.951, 7.358, 22.454], [6.911, 5.61, 22.087], [5.448, 2.114, 20.694], [3.055, 2.3, 18.398], [5.44, 5.613, 20.7], [2.801, 8.784, 18.352], [2.921, 9.109, 20.498], [0.38, 3.566, 17.252], [5.262, 7.475, 16.758], [7.147, 1.724, 14.301], [1.663, 9.106, 22.079], [1.707, 3.933, 18.693], [8.173, 9.108, 20.499], [5.079, 0.355, 16.908], [0.509, 3.857, 22.513], [9.584, 0.358, 20.981], [6.913, 9.11, 22.081], [10.084, 5.348, 16.646], [4.189, 7.264, 18.818], [1.659, 5.605, 22.083], [3.824, 0.368, 18.689], [1.184, 6.232, 15.64], [5.415, 7.422, 14.826], [8.338, 5.646, 18.109], [2.374, 2.965, 14.218], [1.036, 9.431, 18.16], [2.493, 9.959, 14.308], [1.946, 6.986, 17.545], [1.88, 6.72, 11.952], [7.286, 3.627, 12.971], [5.923, 10.35, 12.403], [1.024, 3.491, 11.96], [6.671, 1.095, 17.724]]}, "run_times": ["melt and quench of 2 cells with the learned potential PET-MAD, 64 runs (155 atoms): 1,849 to 4,348 s each on 4 vCPUs (AMD EPYC, Intel Xeon).", "r²SCAN relaxation, 128 runs (155 atoms): 403 to 8,822 s each on 16 vCPUs (AMD EPYC, Intel Xeon).", "HSE06 single point, 4 runs (155 atoms): 722 to 1,228 s each on 16 vCPUs (AMD EPYC, Intel Xeon)."]}